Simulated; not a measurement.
{"formula": "BiCuOSe", "space_group": "P4/nmm", "property": "band gap under pressure", "method": {"name": "r²SCAN, from cells of slightly less and more volume with the shape and atoms relaxed, at 0 K", "program": "dft", "known_error": "In our tests of r²SCAN on nine mostly stiff crystals without moments, the gap's dE/d ln V was on average 1.0 eV from the measured one and its dE/dP 7 meV per GPa, though a soft crystal's error per GPa can be many times that."}, "notes": ["The remaining notes are on the crystal's structure and ground state.", "The ground state's two gaps alone don't show whether spin–orbit coupling has inverted the bands.", "r²SCAN puts Cu's and Ag's filled d levels too high, so such a compound's gap is typically 0.6 to 1.1 eV too narrow, and can close.", "With spin–orbit coupling a gap in r²SCAN is usually too narrow, unless the bands are inverted, so it needn't be nearer the real one than the gap without."], "caution": "Some of these results are doubtful; see the notes after them.", "values": {"gap_slope_with_pressure_meV_per_GPa": 38.7, "gap_slope_with_log_volume_eV": -3.27, "least_direct_gap_slope_with_log_volume_eV": -5.33, "hydrostatic_bulk_modulus_GPa": 84.6}, "measured": ["Measured: bulk modulus 83 GPa (powder, synchrotron XRD in diamond anvil cell)."], "structure": {"origin_choice": 2, "cell": {"a": 3.917, "c": 9.035}, "sites": [["Bi", "2c", 0.25, 0.25, 0.3612], ["Cu", "2a", 0.75, 0.25, 0], ["O", "2b", 0.75, 0.25, 0.5], ["Se", "2c", 0.25, 0.25, 0.8276]], "relaxed_in": "r²SCAN", "starting_structure": "a calculated one from the Materials Project"}, "ground_state": {"method": "r²SCAN", "program": "dft", "energy_above_hull_meV_per_atom": 0, "band_gap_eV": 0.56, "band_gap_with_spin_orbit_eV": 0.21, "magnetic_order": "none"}, "notes_on_the_results": {"notes": ["With 2% less and more volume (steps of 0.02 in ln V), and the shape and atoms relaxed, the pressure changes by +1.78 and −1.61 GPa, which is a bulk modulus of 84.6 GPa. Each 1% of volume changes a by 0.24% and c by 0.51%.", "The r²SCAN gap changes by +64 meV when squeezed and by −67 meV when stretched, so dE/d ln V is −3.27 eV and dE/dP is 38.7 meV per GPa.", "The least direct gap changes by +106 meV when squeezed and by −107 meV when stretched, so its dE/d ln V is −5.33 eV and its dE/dP is 62.9 meV per GPa.", "Spin–orbit coupling more than halves the gap in r²SCAN, so these values, which leave it out, may be far off."]}, "run_times": {"this_property": ["r²SCAN relaxation in a fixed cell, 5 runs (8 atoms, 256 k-points): from 15 s (1 step) to 58 s (5 steps) on 4 vCPUs (Intel Xeon), summing to 2.6 min.", "r²SCAN single point with band energies, 3 runs (8 atoms, 192 k-points): from 10 s (bands at 26 k-points) to 12 s (bands at 25 k-points) on 4 vCPUs (Intel Xeon), summing to 32 s.", "Together these used 12 vCPU-minutes."]}}